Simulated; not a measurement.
{"formula": "Ba2ZnAs2", "space_group": "Cmc2_1", "property": "refractive index and optical absorption", "method": {"name": "r²SCAN+rVV10 by independent particles, moved to HSE06's gap, without excitons, local fields, phonons or spin–orbit coupling", "program": "dft", "known_error": "In our tests on 54 crystals with direct gaps over 1.2 eV, it missed the refractive index measured below the gap by 3% on average, while Abbe numbers were about a quarter too high, and absorption near the edge was often only half the measured."}, "caution": "The crystal's structure or ground state is in some doubt; see the notes after the results.", "values": {"refractive_index_at_long_wavelengths": 3.04, "electronic_permittivity": 9.22, "refractive_index_at_589_nm": 3.54, "refractive_index_at_589_nm_by_polarisation": {"along a": 3.52, "along b": 3.58, "along c": 3.51}, "birefringence_at_long_wavelengths": 0.173, "birefringence_at_589_nm": 0.074, "abbe_number": null, "onset_of_direct_absorption_at_1_per_μm_eV": 1.29, "onset_above_band_gap_eV": 0.59, "onset_of_direct_absorption_at_10_per_μm_eV": 1.84, "direct_absorption_at_589_nm_per_μm": 15, "efficiency_of_an_ideal_solar_cell_0.5_μm_thick_by_direct_absorption_percent": 15.2}, "structure": {"cell": {"a": 4.396, "b": 18.194, "c": 7.888}, "sites": [["Ba", "4a", 0, 0.029, 0], ["Ba", "4a", 0, 0.2094, 0.316], ["Zn", "4a", 0, 0.3837, 0.098], ["As", "4a", 0, 0.1607, 0.7201], ["As", "4a", 0, 0.4258, 0.799]], "relaxed_in": "r²SCAN+rVV10", "starting_structure": "a calculated one from the Alexandria database"}, "ground_state": {"method": "r²SCAN+rVV10", "program": "dft", "energy_above_hull_meV_per_atom": 38, "magnetic_order": "none"}, "notes_on_the_results": {"notes": ["Every transition is moved up by 0.31 eV, which makes the least direct gap 0.85 eV, as in HSE06. The band gap in HSE06 is 0.70 eV, and without phonons nothing is absorbed between the two.", "The transition across r²SCAN+rVV10's least direct gap, at Γ, is weak: its Kane energy 2|p|²/m is 0.32 eV, as a mean over polarisations (0.97 along a, 0.00 along b and 0.00 along c). The first transition at that point whose mean Kane energy is 1 eV or more lies 0.46 eV higher.", "Direct absorption that is under 1 per μm, but can still matter in a thick piece, begins at the least direct gap of 0.85 eV.", "Some polarisation reaches 1 per μm at 1.20 eV, and at 1.32 eV all of them do, a spread of 0.11 eV. By axis, it is first reached at 1.20 eV along a, 1.32 eV along b and 1.31 eV along c.", "Up to 8 eV, the mean ε₂, smoothed by 0.1 eV, has peaks of 11 at 2.9 eV, 11 at 3.9 eV and 9.7 at 4.6 eV.", "Light of 589 nm lies above the direct gap, so the index there is the real part of a complex one, which we haven't tested and which can change fast with the wavelength. The mean index doesn't rise from 656 nm to 486, where it is 3.62 and 3.61, so it has no Abbe number.", "Sunlight (AM1.5G) offers 60.7 mA/cm² above the band gap of 0.70 eV, of which a film 500 nm thick on a mirror, with no reflection at its front, absorbs 39.9 by direct transitions. With only the radiative loss of a perfect absorber with that gap, a film's efficiency would be 15.2%.", "The onsets share the error of HSE06's gap. In our tests on 27 semiconductors to which it gave under 1 eV, HSE06 missed the measured gap by 0.2 eV on average.", "The remaining notes are on the crystal's structure and ground state.", "The crystal lies 38 meV per atom above another structure of this formula, a measured one (COD 4315625) in space group Ibam.", "In r²SCAN+rVV10, a gap as narrow as this crystal's is often half the real one, or less."]}, "run_times": {"this_property": ["HSE06 single point with band energies (10 atoms, 48 k-points, bands at 2 k-points): 46 s on 16 vCPUs (AMD EPYC).", "r²SCAN+rVV10 single point with independent-particle optics, 2 runs (10 atoms, 144 k-points): 86 s (1 k-point for the optics, 37 empty bands) and 19 min (76 empty bands, k·p interpolation between the k-points) on 4 vCPUs (AMD EPYC).", "Together these used 95 vCPU-minutes."]}}